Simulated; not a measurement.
{"formula": "MoCrNi2", "space_group": "I4/mmm", "property": "plasma frequency and Fermi velocity", "method": {"name": "r²SCAN", "program": "The DFT code and BoltzTraP2 26.3.1", "known_error": "In our tests on 28 metals, its plasma frequencies missed the measured ones by 13% in the median and were mostly too high, most of all in the magnets Fe and FeSn, at 1.7 and 2.6 times the measured."}, "notes": ["BoltzTraP2 interpolated the bands from 1240 irreducible k-points. The sums over the Fermi surface are at 300 K, without spin–orbit coupling. The plasma frequency is Drude's, unscreened. All electrons are taken to have one mean free path λ, which isn't calculated. Correlations that make electrons heavier are left out.", "These are the figures of the magnetic order that is given, and can change much with that order.", "The remaining notes are on the crystal's structure and ground state.", "r²SCAN puts the magnetic metals Cr, Fe and Co too low in energy beside many of their compounds, so one that has been made can seem unstable, most of all where that element is among its competing phases.", "r²SCAN can give a metal moments that are too large, or that the real one lacks, and can choose the wrong order."], "structure": {"cell": {"a": 3.612, "c": 7.484}, "sites": [["Mo", "2a", 0, 0, 0], ["Cr", "2b", 0, 0, 0.5], ["Ni", "4d", 0, 0.5, 0.25]], "relaxed_in": "r²SCAN", "starting_structure": "a calculated one from the Alexandria database"}, "values": {"plasma_frequency_eV": 3.06, "rms_fermi_velocity_1e5_m_per_s": 2.32, "resistivity_times_mean_free_path_1e-16_ohm_m2": 14.1, "lowest_plasma_frequency_eV": 2.84, "highest_plasma_frequency_eV": 3.16, "resistivity_times_mean_free_path_along_best_axis_1e-16_ohm_m2": 13.6, "resistivity_times_mean_free_path_along_worst_axis_1e-16_ohm_m2": 15.4}, "ground_state": {"method": "r²SCAN", "program": "dft", "energy_above_hull_meV_per_atom": 114, "magnetic_order": "antiferromagnetic"}, "notes_on_the_results": {"notes": ["The plasma frequency is 3.16 eV in the ab plane and 2.84 along c, with a root mean square of 3.06. On their own k-mesh, these sums have 0.81 states per eV and atom at the Fermi level.", "The resistivity times λ is 13.6 × 10⁻¹⁶ Ω m² in the ab plane and 15.4 along c, with a harmonic mean of 14.1."]}, "run_times": {"this_property": ["r²SCAN single point with band energies, 9 runs (8 atoms, 968 k-points, spin-polarised): from 23 s (bands at 414 k-points) to 42 s (bands at 320 k-points) on 16 vCPUs (Intel Xeon), summing to 4.7 min.", "BoltzTraP2, band interpolation and Boltzmann transport, 4 runs (8 atoms, 16 bands): from 6 s (195 irreducible k-points) to 24 s (1,240 irreducible k-points) on 4 vCPUs (AMD EPYC), summing to 45 s.", "Together these used 78 vCPU-minutes."]}}